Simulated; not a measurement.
{"formula": "SrMgF4", "space_group": "Cmcm", "property": "Seebeck coefficient against doping and temperature", "of": {"carriers": "holes"}, "method": {"name": "Boltzmann equation at a constant relaxation time, on HSE06's bands with spin–orbit coupling, as our own script fitted them to its levels and r²SCAN's", "program": "The DFT code and BoltzTraP2 26.3.1", "known_error": "In our only tests with gaps over 1 eV in r²SCAN, on three oxides and TiCoSb, whose gaps reach 2.2 eV, it fell short of all 14 measured coefficients, typically by a third."}, "notes": ["BoltzTraP2 interpolated the bands from 134 k-points that symmetry leaves distinct, and misses further points near the edges by about 1 meV.", "Each mass is that of one parabolic band with as many holes and the same conductivity or Seebeck coefficient.", "While one sign of carrier conducts, the coefficient depends on how the relaxation time changes with energy, and not on its length. The second set of values has scattering in proportion to the density of states, which in doped crystals missed measurements by more, nearly always falling short, and sometimes had the wrong sign.", "Doping only moves the Fermi level in the static crystal's bands, which is crude at 10²¹ per cm³. Phonon drag and polarons are left out, and whether the crystal can be so doped or so heated isn't calculated.", "The remaining notes are on the crystal's structure and ground state.", "A real form can lie above another if it is made at high pressure or temperature. DFT can also misrank two forms, as r²SCAN puts rutile above anatase, and hcp Co above bcc.", "The gap of a halide in r²SCAN is typically 25 to 35% too narrow, by our tests."], "caution": "Some of these results are doubtful; see the notes after them.", "values": {"net_doping_per_cm3": [1e+18, 1e+19, 1e+20, 1e+21], "seebeck_coefficient_microvolt_per_K": {"300 K": [810, 612, 413, 215], "600 K": [871, 672, 474, 276], "900 K": [900, 702, 504, 305]}, "seebeck_coefficient_with_scattering_by_density_of_states_microvolt_per_K": {"300 K": [798, 600, 401, 199], "600 K": [857, 659, 460, 263], "900 K": [888, 690, 491, 293]}, "seebeck_coefficient_by_axis_microvolt_per_K": {"a": {"300 K": [804, 606, 407, 207], "600 K": [856, 658, 459, 260], "900 K": [883, 685, 486, 287]}, "b": {"300 K": [871, 673, 475, 280], "600 K": [917, 720, 522, 321], "900 K": [970, 773, 575, 377]}, "c": {"300 K": [847, 649, 451, 259], "600 K": [930, 732, 534, 335], "900 K": [947, 749, 550, 350]}}, "conductivity_over_relaxation_time_1e18_per_ohm_m_s": {"300 K": [0.0032, 0.032, 0.32, 3.2], "600 K": [0.0029, 0.029, 0.29, 2.8], "900 K": [0.0026, 0.026, 0.26, 2.5]}, "conductivity_over_relaxation_time_by_axis_1e18_per_ohm_m_s": {"a": {"300 K": [0.0084, 0.084, 0.84, 8.3], "600 K": [0.0069, 0.069, 0.69, 6.7], "900 K": [0.0057, 0.057, 0.57, 5.5]}, "b": {"300 K": [0.00017, 0.0017, 0.017, 0.18], "600 K": [0.00023, 0.0023, 0.023, 0.24], "900 K": [0.00027, 0.0027, 0.027, 0.27]}, "c": {"300 K": [0.0011, 0.011, 0.11, 1.1], "600 K": [0.0015, 0.015, 0.15, 1.6], "900 K": [0.0017, 0.017, 0.17, 1.8]}}, "fermi_level_below_the_valence_band_top_eV": {"300 K": [-0.19, -0.14, -0.07, -0.01], "600 K": [-0.43, -0.31, -0.19, -0.06], "900 K": [-0.67, -0.5, -0.32, -0.13]}, "conductivity_mass_in_electron_masses": {"300 K": [8.7, 8.7, 8.7, 8.8], "600 K": [9.8, 9.8, 9.8, 9.9], "900 K": [11, 11, 11, 11]}, "seebeck_mass_in_electron_masses": {"300 K": [12, 12, 12, 11], "600 K": [9.3, 9.3, 9.3, 9.0], "900 K": [7.8, 7.8, 7.8, 7.6]}, "highest_power_factor_over_relaxation_time_1e10_W_per_m_K2_s": {"300 K": 15, "600 K": 22, "900 K": 24}, "doping_at_that_power_factor_per_cm3": {"300 K": 1e+21, "600 K": 1e+21, "900 K": 1e+21}, "seebeck_coefficient_at_that_power_factor_microvolt_per_K": {"300 K": 215, "600 K": 276, "900 K": 305}, "gap_of_these_bands_eV": 8.68}, "structure": {"cell": {"a": 4.031, "b": 14.581, "c": 5.511}, "sites": [["Sr", "4c", 0, 0.3358, 0.25], ["Mg", "4c", 0, 0.0904, 0.25], ["F", "4a", 0, 0, 0], ["F", "4c", 0, 0.6, 0.25], ["F", "8f", 0, 0.1873, 0.0014]], "relaxed_in": "r²SCAN", "starting_structure": "a calculated one from the Materials Project"}, "ground_state": {"method": "r²SCAN", "program": "dft", "energy_above_hull_meV_per_atom": 54, "magnetic_order": "none"}, "notes_on_the_results": {"notes": ["The holes are so heavy that they may hop rather than move in bands, which the calculation assumes.", "The bands are r²SCAN's, corrected by a fit to HSE06's own levels at 42 k-points. Near the edges the fit misses a point that is left out of it by about 2 meV, on average.", "The bands have a gap of 8.68 eV, against a gap of 7.36 eV in r²SCAN with spin–orbit coupling.", "Within 0.3 eV of their top, the valence bands have maxima at the zone-boundary point k = (0.5, 0.5, 0) (one valley), at the zone-boundary point k = (0.5, 0.5, 0.5) (one valley, 0.03 eV lower), at the zone-boundary point k = (0.5, 0.5, 0) (2 valleys, 0.06 eV lower), at a point near k = (0.46, 0, 0) (2 valleys, 0.10 eV lower) and further off at other points. Here k is in the reciprocal axes of the conventional cell. Valleys with a barrier of under 15 meV between them count as one.", "The values without an axis are for grains of all orientations side by side. It can conduct under 5% as well along b as it does at best, so the coefficient there is of little use.", "The highest power factor is sought among the dopings of 10¹⁷ to 10²¹ per cm³ that give the coefficient the carriers' own sign, and leave the Fermi level within 0.5 eV of the gap. At 300, 600 and 900 K it is still rising at one of those limits.", "The remaining notes are on the crystal's structure and ground state.", "Another structure of this formula, a measured one (COD 2012071) in space group P2_1, lies 38 meV per atom below the crystal."]}, "run_times": {"this_property": ["r²SCAN+SOC single point with band energies, 4 runs (12 atoms, 60 k-points): from 10 s (bands at 12 k-points) to 18 s (bands at 91 k-points) on 16 vCPUs (AMD EPYC), summing to 53 s.", "r²SCAN+SOC single point with band energies (12 atoms, 60 k-points, bands at 3 k-points): 14 s on 4 vCPUs (AMD EPYC).", "Gaussian-process model of a hybrid's correction to the bands, 3 runs: 1 to 2 s each on 4 vCPUs (AMD EPYC), summing to 5 s.", "HSE06+SOC single point with band energies, 2 runs (12 atoms, 36 k-points, light settings): 48 s (bands at 12 k-points) and 70 s (bands at 18 k-points) on 16 vCPUs (AMD EPYC).", "BoltzTraP2, band interpolation and Boltzmann transport (12 atoms, 14 bands, 134 irreducible k-points): 8 s on 4 vCPUs (AMD EPYC).", "BoltzTraP2, band interpolation and search for valleys (12 atoms, 14 bands, 134 irreducible k-points): 3 s on 4 vCPUs (AMD EPYC).", "Together these used 48 vCPU-minutes."]}}